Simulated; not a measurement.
{"formula": "CsLiPaSe3", "space_group": "Cmcm", "property": "effective masses", "method": {"name": "r²SCAN+rVV10 without spin–orbit coupling or phonons, as the bare bands' conductivity masses, averaged over each edge's carriers at 300 K", "program": "The DFT code and BoltzTraP2 26.3.1"}, "notes": ["A carrier's mass is the harmonic mean over directions.", "The distance to the next band is the least at one k-point, among the states within 0.1 eV of the edge.", "The masses are averaged over magnetic domains.", "The moments are held in their order, which a real crystal may have lost at 300 K. Another order, even of nearly the same energy, can halve or double a heavy mass.", "Values are capped at 50 mₑ. A heavier mass is only rough, and the interpolation's noise can make it far too light.", "In reality an actinide's 5f bands are much changed by spin–orbit coupling and by correlation, which are left out, so the figures for any edge that is made of them are only a rough guide.", "The remaining notes are on the crystal's structure and ground state.", "Few compounds of Pa have been made, so a missing competing phase is likelier than usual.", "A partly filled 5f shell has several states in r²SCAN, and a calculation can end in one that is up to 0.1 eV per atom above the lowest, with another gap and another ranking of the magnetic orders.", "r²SCAN puts the filled 5f levels of protactinium too high and the empty ones too low, so the real gap may be much wider than r²SCAN's.", "With spin–orbit coupling a gap in r²SCAN+rVV10 is usually too narrow, so it needn't be nearer the real one than the gap without.", "r²SCAN+rVV10 can choose the wrong magnetic order, or give one to a crystal that really has none."], "caution": "Some of these results are doubtful; see the notes after them.", "values": {"electron_mass_mₑ": 7.9, "electron_masses_by_direction_mₑ": {"along a": 3.7, "along c": 12, "along b": 36}, "electron_density_of_states_mass_mₑ": 12, "effective_density_of_conduction_states_at_300_K_per_cm3": 1e+21, "distance_to_the_next_conduction_band_of_its_spin_eV": 0.0, "hole_mass_mₑ": "over 50", "hole_masses_by_direction_mₑ": {"along a": "over 50", "along c": "over 50", "along b": "over 50"}, "hole_density_of_states_mass_mₑ": 27, "effective_density_of_valence_states_at_300_K_per_cm3": 3.5e+21, "distance_to_the_next_valence_band_of_its_spin_eV": 0.0}, "structure": {"cell": {"a": 4.282, "b": 15.323, "c": 11.085}, "sites": [["Cs", "4c", 0, 0.2606, 0.25], ["Li", "4c", 0, 0.5406, 0.25], ["Pa", "4a", 0, 0, 0], ["Se", "4c", 0, 0.9512, 0.25], ["Se", "8f", 0, 0.3799, 0.5495]], "relaxed_in": "r²SCAN+rVV10", "starting_structure": "a calculated one from the Open Quantum Materials Database"}, "ground_state": {"method": "r²SCAN+rVV10", "program": "dft", "energy_above_hull_meV_per_atom": 0, "magnetic_order": "antiferromagnetic"}, "notes_on_the_results": {"notes": ["Holes: 210 mₑ along a, 220 along c and 490 along b, with a harmonic mean of 270. Their density-of-states mass, with all bands and valleys, is 27.1 mₑ. At the edge's own wavevector, the next band of its spin lies 0.02 eV lower. Among the states within 0.1 eV of the edge, that vertical distance falls to zero.", "The gap of these bands, 0.88 eV, is well under HSE06's, 2.42, so their edges may be other states than the real ones, or have other shapes.", "The magnetic cell is twice as large as the crystal's primitive cell. That folds the bands, so the next band can be the same one, brought from another wavevector.", "The remaining notes are on the crystal's structure and ground state.", "The ground state's moments on protactinium are the spins alone, without the orbital moments that spin–orbit coupling brings. The real moments on protactinium, and their order, may be quite different, or they may vanish.", "The ground state's band edges weren't searched for again with spin–orbit coupling, so its gap with that may be too wide."], "on_the_method": {"known_error": "We have no test on magnets or on bands as narrow as its electrons' and holes', whose masses depend strongly on the functional, and whose real carriers often hop as small polarons."}}, "run_times": {"this_property": ["r²SCAN+rVV10 single point with band energies, 6 runs (24 atoms, 60 k-points, spin-polarised): from 54 s (bands at 1 k-point) to 5.4 min (bands at 214 k-points) on 16 vCPUs (Intel Xeon), summing to 19 min.", "BoltzTraP2, band interpolation and Boltzmann transport (24 atoms, 22 bands, 355 irreducible k-points): 5 s on 4 vCPUs (AMD EPYC).", "Together these used 5.1 vCPU-hours."]}}